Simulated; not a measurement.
{"formula": "BaCa6Mg6", "space_group": "Immm", "property": "electric field gradients and quadrupole couplings", "method": {"name": "r²SCAN", "program": "dft", "known_error": "In our tests on 74 crystals, 83 quadrupole couplings of various elements lay typically 10% from the measured ones, and within 25% four times in five, though small ones can be far off."}, "notes": ["The gradients are for atoms at rest. Vzz is the tensor's principal value of largest size. A coupling is the size of eQVzz/h, for the isotope's tabulated quadrupole moment Q (Stone, IAEA, INDC(NDS)-0833, 2021). A site's number counts its element's sites in the structure's order."], "caution": "Some of these results are doubtful; see the notes after them.", "values": {"sites": {"Ba": {"Vzz_1e21_V_per_m2": 1.42, "asymmetry": 0.26, "isotope": "137Ba", "quadrupole_coupling_size_MHz": 8.09, "highest_NQR_line_MHz": 4.09}, "Ca1": {"Vzz_1e21_V_per_m2": 1.91, "asymmetry": 0.23, "isotope": "43Ca", "quadrupole_coupling_size_MHz": 1.89, "highest_NQR_line_MHz": 0.402}, "Ca2": {"Vzz_1e21_V_per_m2": 1.55, "asymmetry": 0.68, "isotope": "43Ca", "quadrupole_coupling_size_MHz": 1.52, "highest_NQR_line_MHz": 0.311}, "Ca3": {"Vzz_1e21_V_per_m2": 2.34, "asymmetry": 0.01, "isotope": "43Ca", "quadrupole_coupling_size_MHz": 2.31, "highest_NQR_line_MHz": 0.495}, "Mg1": {"Vzz_1e21_V_per_m2": 0.09, "asymmetry": 0.05, "Vzz_axis": "along c", "isotope": "25Mg", "quadrupole_coupling_size_MHz": 0.443, "highest_NQR_line_MHz": 0.133}, "Mg2": {"Vzz_1e21_V_per_m2": 0.26, "asymmetry": 0.15, "Vzz_axis": "at 77° to its shortest bond (to Mg)", "isotope": "25Mg", "quadrupole_coupling_size_MHz": 1.25, "highest_NQR_line_MHz": 0.374}}}, "structure": {"cell": {"a": 6.596, "b": 11.567, "c": 11.707}, "sites": [["Ba", "2a", 0, 0, 0], ["Ca", "4g", 0, 0.3484, 0], ["Ca", "4h", 0, 0.3122, 0.5], ["Ca", "4i", 0, 0, 0.342], ["Mg", "4j", 0.5, 0, 0.2313], ["Mg", "8k", 0.25, 0.25, 0.25]], "relaxed_in": "r²SCAN", "starting_structure": "a calculated one from the Alexandria database"}, "ground_state": {"method": "r²SCAN", "program": "dft", "energy_above_hull_meV_per_atom": 46, "magnetic_order": "none"}, "notes_on_the_results": {"notes": ["At Mg1, a coarser mesh of k-points changes the gradient by 32%.", "At Mg2, a coarser mesh of k-points changes the gradient by 19%.", "At Ba, Ca1, Ca2 and Ca3, a coarser mesh of k-points may change the gradient by up to a quarter, or by 0.04 × 10²¹ V/m² where it is small."]}, "run_times": {"this_property": ["r²SCAN single point with electric field gradients, 2 runs (13 atoms): 10 s (256 k-points) and 17 s (500 k-points) on 16 vCPUs (AMD EPYC)."]}}